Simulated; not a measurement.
{"formula": "NaCaBe2(BO3)2F", "space_group": "Cc", "property": "Raman spectrum", "method": {"name": "harmonic modes at Γ, from force constants, Born charges and Raman tensors by perturbation theory in r²SCAN, with Placzek's formula for a powder's areas at 532 nm and 300 K, off resonance", "program": "The DFT code, with our own scripts for the modes, their symmetries and their areas", "known_error": "In our tests on 40 insulators, half of 110 measured Raman lines were met within 1.4%, and nine in ten within 7%; the line of largest area was the one that is measured strongest in 8 of 10 crystals (whose spectra we took from memory), and no efficiency was set against a measured one."}, "notes": ["Strongest means of largest area. Widths aren't calculated, and a narrow line may stand taller.", "Only a few kinds of bond are examined in naming a mode's motion, so it may also stretch others.", "Stability away from Γ wasn't calculated.", "The remaining notes are on the crystal's structure and ground state.", "The gap in r²SCAN is typically 20 to 30% too narrow, by our tests."], "structure": {"cell": {"a": 4.625, "b": 8.007, "c": 14.153, "beta": 89.69}, "sites": [["Na", "4a", 0, 0.005, 0], ["Ca", "4a", 0.0119, 0.01, 0.2511], ["Be", "4a", 0.0072, 0.3189, 0.1135], ["Be", "4a", 0.0354, 0.3399, 0.8892], ["B", "4a", 0.0266, 0.3188, 0.3625], ["B", "4a", 0.4896, 0.1529, 0.1399], ["O", "4a", 0.1464, 0.4749, 0.3672], ["O", "4a", 0.1956, 0.1797, 0.3771], ["O", "4a", 0.2407, 0.2035, 0.8386], ["O", "4a", 0.2811, 0.3303, 0.6271], ["O", "4a", 0.3101, 0.2829, 0.1664], ["O", "4a", 0.3665, -0.0032, 0.1314], ["F", "4a", 0.1085, 0.3078, 0.0018]], "relaxed_in": "r²SCAN", "starting_structure": "a measured one from the Crystallography Open Database"}, "values": {"lines_allowed_by_symmetry": 75, "strongest_line_cm-1": 995, "strongest_line_percent_of_area": 23, "strongest_line_efficiency_1e-9_per_cm_per_sr": 9.7, "total_efficiency_1e-9_per_cm_per_sr": 43, "lines": [{"frequency_cm-1": 66, "symmetry": "A′", "area_percent_of_strongest": 9, "kinetic_energy_and_motion": "O 60%, Ca 22%; shifts BO₃ groups"}, {"frequency_cm-1": 66, "symmetry": "A″", "area_percent_of_strongest": 12, "kinetic_energy_and_motion": "O 54%, Ca 26%"}, {"frequency_cm-1": 82, "symmetry": "A″", "area_percent_of_strongest": 22, "kinetic_energy_and_motion": "O 54%, Na 16%"}, {"frequency_cm-1": 91, "symmetry": "A′", "area_percent_of_strongest": 2, "kinetic_energy_and_motion": "Na 37%, O 34%"}, {"frequency_cm-1": 105, "symmetry": "A″", "area_percent_of_strongest": 12, "kinetic_energy_and_motion": "O 53%, Na 19%, F 16%"}, {"frequency_cm-1": 116, "symmetry": "A′", "area_percent_of_strongest": 41, "kinetic_energy_and_motion": "O 53%, Na 25%"}, {"frequency_cm-1": 125, "symmetry": "A′", "area_percent_of_strongest": 14, "kinetic_energy_and_motion": "O 50%, Na 28%"}, {"frequency_cm-1": 134, "symmetry": "A″", "area_percent_of_strongest": 3, "kinetic_energy_and_motion": "Na 72%"}, {"frequency_cm-1": 147, "symmetry": "A″", "area_percent_of_strongest": 8, "kinetic_energy_and_motion": "O 54%; shifts BO₃ groups"}, {"frequency_cm-1": 149, "symmetry": "A′", "area_percent_of_strongest": 3, "kinetic_energy_and_motion": "Na 73%"}, {"frequency_cm-1": 158, "symmetry": "A″", "area_percent_of_strongest": 2, "kinetic_energy_and_motion": "O 58%"}, {"frequency_cm-1": 161, "symmetry": "A′", "area_percent_of_strongest": 39, "kinetic_energy_and_motion": "O 57%, F 23%"}, {"frequency_cm-1": 162, "symmetry": "A″", "area_percent_of_strongest": 3, "kinetic_energy_and_motion": "O 44%, Na 24%"}, {"frequency_cm-1": 166, "symmetry": "A″", "area_percent_of_strongest": 3, "kinetic_energy_and_motion": "Na 41%, O 29%, Ca 16%"}, {"frequency_cm-1": 178, "symmetry": "A′", "area_percent_of_strongest": 15, "kinetic_energy_and_motion": "O 38%, F 29%, Ca 19%"}, {"frequency_cm-1": 191, "symmetry": "A″", "area_percent_of_strongest": 4, "kinetic_energy_and_motion": "Ca 37%, Na 30%, O 25%"}, {"frequency_cm-1": 191, "symmetry": "A′", "area_percent_of_strongest": 10, "kinetic_energy_and_motion": "O 47%, Na 22%"}, {"frequency_cm-1": 204, "symmetry": "A″", "area_percent_of_strongest": 9, "kinetic_energy_and_motion": "O 52%, F 32%"}, {"frequency_cm-1": 211, "symmetry": "A′", "area_percent_of_strongest": 3, "kinetic_energy_and_motion": "Na 65%, O 24%"}, {"frequency_cm-1": 225, "symmetry": "A″", "area_percent_of_strongest": 2, "kinetic_energy_and_motion": "Ca 49%, F 26%, O 18%"}, {"frequency_cm-1": 228, "symmetry": "A′", "area_percent_of_strongest": 2, "kinetic_energy_and_motion": "Ca 47%, O 22%, F 21%"}, {"frequency_cm-1": 239, "symmetry": "A″", "area_percent_of_strongest": 1, "kinetic_energy_and_motion": "Na 53%, O 25%"}, {"frequency_cm-1": 255, "symmetry": "A′", "area_percent_of_strongest": 6, "kinetic_energy_and_motion": "O 67%; shifts BO₃ groups"}, {"frequency_cm-1": 277, "symmetry": "A″", "area_percent_of_strongest": 2, "kinetic_energy_and_motion": "O 87%; turns BO₃ groups"}, {"frequency_cm-1": 279, "symmetry": "A′", "area_percent_of_strongest": 2, "kinetic_energy_and_motion": "Ca 44%, O 42%"}, {"frequency_cm-1": 285, "symmetry": "A′", "area_percent_of_strongest": "<1", "kinetic_energy_and_motion": "O 62%, Ca 26%"}, {"frequency_cm-1": 303, "symmetry": "A″", "area_percent_of_strongest": 2, "kinetic_energy_and_motion": "O 66%, Ca 21%; turns BO₃ groups"}, {"frequency_cm-1": 311, "symmetry": "A′", "area_percent_of_strongest": 2, "kinetic_energy_and_motion": "O 66%, Ca 17%; turns BO₃ groups"}, {"frequency_cm-1": 324, "symmetry": "A″", "area_percent_of_strongest": 1, "kinetic_energy_and_motion": "O 42%, Ca 41%"}, {"frequency_cm-1": 338, "symmetry": "A″", "area_percent_of_strongest": 1, "kinetic_energy_and_motion": "O 64%, F 25%; turns BO₃ groups"}, {"frequency_cm-1": 343, "symmetry": "A′", "area_percent_of_strongest": 5, "kinetic_energy_and_motion": "O 62%, F 22%"}, {"frequency_cm-1": 365, "symmetry": "A′", "area_percent_of_strongest": "<1", "kinetic_energy_and_motion": "O 58%, F 32%"}, {"frequency_cm-1": 378, "symmetry": "A″", "area_percent_of_strongest": 3, "kinetic_energy_and_motion": "O 57%, F 24%"}, {"frequency_cm-1": 388, "symmetry": "A″", "area_percent_of_strongest": "<1", "kinetic_energy_and_motion": "O 69%, F 23%; turns BO₃ groups"}, {"frequency_cm-1": 391, "symmetry": "A′", "area_percent_of_strongest": "<1", "kinetic_energy_and_motion": "O 64%, F 27%; turns BO₃ groups"}, {"frequency_cm-1": 440, "symmetry": "A′", "area_percent_of_strongest": 41, "kinetic_energy_and_motion": "O 92%; turns BO₃ groups"}, {"frequency_cm-1": 449, "symmetry": "A″", "area_percent_of_strongest": 3, "kinetic_energy_and_motion": "O 78%; turns BO₃ groups"}, {"frequency_cm-1": 518, "symmetry": "A′", "area_percent_of_strongest": "<1", "kinetic_energy_and_motion": "O 42%, Be 25%, F 23%"}, {"frequency_cm-1": 521, "symmetry": "A″", "area_percent_of_strongest": "<1", "kinetic_energy_and_motion": "O 43%, F 34%"}, {"frequency_cm-1": 600, "symmetry": "A′", "area_percent_of_strongest": "<1", "kinetic_energy_and_motion": "Be 58%, F 36%; stretches Be–F"}, {"frequency_cm-1": 617, "symmetry": "A′", "area_percent_of_strongest": 2, "kinetic_energy_and_motion": "O 65%, Be 23%; bends BO₃ groups"}, {"frequency_cm-1": 621, "symmetry": "A″", "area_percent_of_strongest": 3, "kinetic_energy_and_motion": "O 71%, Be 19%; bends BO₃ groups"}, {"frequency_cm-1": 624, "symmetry": "A″", "area_percent_of_strongest": "<1", "kinetic_energy_and_motion": "O 70%, Be 19%; bends BO₃ groups"}, {"frequency_cm-1": 626, "symmetry": "A′", "area_percent_of_strongest": 3, "kinetic_energy_and_motion": "O 74%, Be 18%; bends BO₃ groups"}, {"frequency_cm-1": 649, "symmetry": "A″", "area_percent_of_strongest": 2, "kinetic_energy_and_motion": "O 61%, Be 25%; bends BO₃ groups"}, {"frequency_cm-1": 650, "symmetry": "A′", "area_percent_of_strongest": 5, "kinetic_energy_and_motion": "O 65%, Be 24%; bends BO₃ groups"}, {"frequency_cm-1": 651, "symmetry": "A″", "area_percent_of_strongest": 4, "kinetic_energy_and_motion": "O 69%, Be 25%; bends BO₃ groups"}, {"frequency_cm-1": 652, "symmetry": "A′", "area_percent_of_strongest": 2, "kinetic_energy_and_motion": "O 69%, Be 25%; bends BO₃ groups"}, {"frequency_cm-1": 672, "symmetry": "A′", "area_percent_of_strongest": 3, "kinetic_energy_and_motion": "Be 53%, B 30%, O 16%"}, {"frequency_cm-1": 673, "symmetry": "A″", "area_percent_of_strongest": 1, "kinetic_energy_and_motion": "Be 45%, F 22%, B 20%; stretches Be–F"}, {"frequency_cm-1": 683, "symmetry": "A″", "area_percent_of_strongest": 1, "kinetic_energy_and_motion": "Be 59%, B 30%"}, {"frequency_cm-1": 743, "symmetry": "A′", "area_percent_of_strongest": "<1", "kinetic_energy_and_motion": "B 73%, O 23%; bends BO₃ groups"}, {"frequency_cm-1": 773, "symmetry": "A″", "area_percent_of_strongest": "<1", "kinetic_energy_and_motion": "Be 52%, O 27%, B 20%; stretches Be–O"}, {"frequency_cm-1": 778, "symmetry": "A′", "area_percent_of_strongest": 2, "kinetic_energy_and_motion": "Be 56%, O 28%, B 15%; stretches Be–O"}, {"frequency_cm-1": 785, "symmetry": "A″", "area_percent_of_strongest": 1, "kinetic_energy_and_motion": "Be 54%, O 28%, B 17%; stretches Be–O"}, {"frequency_cm-1": 791, "symmetry": "A′", "area_percent_of_strongest": 1, "kinetic_energy_and_motion": "Be 63%, O 31%; stretches Be–O"}, {"frequency_cm-1": 808, "symmetry": "A″", "area_percent_of_strongest": "<1", "kinetic_energy_and_motion": "Be 43%, O 29%, B 26%; stretches Be–O"}, {"frequency_cm-1": 809, "symmetry": "A′", "area_percent_of_strongest": 1, "kinetic_energy_and_motion": "Be 38%, O 32%, B 29%; stretches Be–O"}, {"frequency_cm-1": 814, "symmetry": "A″", "area_percent_of_strongest": "<1", "kinetic_energy_and_motion": "O 34%, B 34%, Be 31%; bends BO₃ groups"}, {"frequency_cm-1": 851, "symmetry": "A′", "area_percent_of_strongest": "<1", "kinetic_energy_and_motion": "Be 63%, O 32%; stretches Be–O"}, {"frequency_cm-1": 852, "symmetry": "A″", "area_percent_of_strongest": 2, "kinetic_energy_and_motion": "Be 62%, O 33%; stretches Be–O"}, {"frequency_cm-1": 855, "symmetry": "A′", "area_percent_of_strongest": 2, "kinetic_energy_and_motion": "Be 66%, O 30%; stretches Be–O"}, {"frequency_cm-1": 855, "symmetry": "A″", "area_percent_of_strongest": "<1", "kinetic_energy_and_motion": "Be 66%, O 31%; stretches Be–O"}, {"frequency_cm-1": 991, "symmetry": "A″", "area_percent_of_strongest": "<1", "kinetic_energy_and_motion": "O 97%; stretches B–O symmetrically"}, {"frequency_cm-1": 993, "symmetry": "A′", "area_percent_of_strongest": 5, "kinetic_energy_and_motion": "O 98%; stretches B–O symmetrically"}, {"frequency_cm-1": 995, "symmetry": "A′", "area_percent_of_strongest": 100, "kinetic_energy_and_motion": "O 96%; stretches B–O symmetrically"}, {"frequency_cm-1": 997, "symmetry": "A″", "area_percent_of_strongest": "<1", "kinetic_energy_and_motion": "O 96%; stretches B–O symmetrically"}, {"frequency_cm-1": 1236, "symmetry": "A′", "area_percent_of_strongest": "<1", "kinetic_energy_and_motion": "B 73%, O 26%; stretches B–O antisymmetrically"}, {"frequency_cm-1": 1239, "symmetry": "A″", "area_percent_of_strongest": "<1", "kinetic_energy_and_motion": "B 73%, O 26%; stretches B–O antisymmetrically"}, {"frequency_cm-1": 1253, "symmetry": "A′", "area_percent_of_strongest": "<1", "kinetic_energy_and_motion": "B 73%, O 26%; stretches B–O antisymmetrically"}, {"frequency_cm-1": 1256, "symmetry": "A″", "area_percent_of_strongest": "<1", "kinetic_energy_and_motion": "B 73%, O 26%; stretches B–O antisymmetrically"}, {"frequency_cm-1": 1288, "symmetry": "A″", "area_percent_of_strongest": 1, "kinetic_energy_and_motion": "B 74%, O 26%; stretches B–O antisymmetrically"}, {"frequency_cm-1": 1288, "symmetry": "A′", "area_percent_of_strongest": 2, "kinetic_energy_and_motion": "B 74%, O 26%; stretches B–O antisymmetrically"}, {"frequency_cm-1": 1298, "symmetry": "A′", "area_percent_of_strongest": 1, "kinetic_energy_and_motion": "B 73%, O 26%; stretches B–O antisymmetrically"}, {"frequency_cm-1": 1301, "symmetry": "A″", "area_percent_of_strongest": 3, "kinetic_energy_and_motion": "B 73%, O 26%; stretches B–O antisymmetrically"}], "optical_modes_by_where_symmetry_allows_them": {"Raman and infrared": "37A′ + 38A″"}, "mean_electronic_permittivity": 2.55}, "ground_state": {"method": "r²SCAN", "program": "dft", "energy_above_hull_meV_per_atom": 13, "magnetic_order": "none"}, "notes_on_the_results": {"notes": ["In the vibration at 995 cm⁻¹, with the largest move of an atom taken as 0.1 Å, the first-order changes of length include +0.06 to +0.11 Å for B–O (1.37 to 1.38 Å long), −0.10 to −0.03 Å for Be–O (1.59 to 1.62 Å long, and changing most at 1.60), +0.03 Å for Be–F (1.65 Å long), −0.03 to 0.00 Å for Ca–O (2.35 to 2.42 Å long, and changing most at 2.36) and −0.03 to −0.02 Å for Na–O (2.45 to 2.52 Å long, and changing most at 2.50).", "For the three strongest lines, the sites with at least 15% of the kinetic energy are: O1 (21%), O2 (21%) and O3 (19%) in the A′ line at 995 cm⁻¹; O5 (20%), O3 (19%) and O2 (15%) in the A′ line at 440 cm⁻¹; Na (25%) and O5 (25%) in the A′ line at 116 cm⁻¹. An element's sites are numbered in the structure's order.", "Polar modes are given at their transverse frequencies, with only the Raman area that is scattered within about 15 cm⁻¹ of those. Their longitudinal and oblique waves scatter at other frequencies, up to 1421 cm⁻¹, and are left out of the lines, the total and the shares."]}, "run_times": {"this_property": ["r²SCAN DFPT Γ-point phonons, permittivity and Born charges with their ground state (26 atoms, 42 k-points, further k-points of its own for the field's response): 88 s on 16 vCPUs (AMD EPYC).", "r²SCAN DFPT Raman tensors and χ⁽²⁾ with their ground state (26 atoms, 12 k-points, 81-point k-mesh for the density and further k-points of its own for the field's response): 68 s on 16 vCPUs (AMD EPYC).", "Together these used 42 vCPU-minutes."]}}